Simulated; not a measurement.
{"formula": "HfPtZn2", "space_group": "Cmcm", "property": "optical response and colour of a metal", "method": {"name": "r²SCAN", "program": "dft", "known_error": "In our tests on 21 metals, its reflectance near 633 nm missed the measured one by 4 percentage points in the median, but by 19 to 28 in copper, TiN and AuAl₂, and in an earlier test by 38 in VN."}, "notes": ["The spectrum is that of independent particles, without local fields or spin–orbit coupling. The free electrons' damping isn't calculated, but taken as 0.1 eV. The transitions between bands are smeared by 0.1 eV, and their lifetimes, which would smooth peaks and dips, are left out.", "A reflectance is a flat surface's at normal incidence, and the colour is that of its mirror reflection in daylight. They and ε are means over polarisations. The film is free-standing and has that mean ε, and the sunlight is AM1.5G. The sphere is far smaller than the wavelength, and a value for a range is a mean over photon energy. The dip is the lowest clear local minimum from 390 to 750 nm, and its place is only rough.", "The lowest plasmon is taken as the first energy at which ε₁ rises through zero with an ε₂ under 2, or under 5 if that zero is sharp. The strongest peak of energy loss can lie far higher. Over 8 eV ε₁ often grazes zero, so the plasmon can be many eV wide, and another zero could have counted. Its energy hasn't been tested against measurement."], "caution": "The crystal's structure or ground state is in some doubt; see the notes after the results.", "structure": {"cell": {"a": 4.234, "b": 9.309, "c": 6.632}, "sites": [["Hf", "4c", 0, 0.0826, 0.25], ["Pt", "4c", 0, 0.7876, 0.25], ["Zn", "8f", 0, 0.3751, 0.0568]], "relaxed_in": "r²SCAN", "starting_structure": "a guess, made by putting other elements into a known structure and scaling its cell"}, "values": {"unscreened_plasma_energy_of_free_electrons_eV": 4.43, "least_unscreened_plasma_energy_over_polarisations_eV": 4.26, "polarisation_of_plasmon_and_onset": "none, as they are those of the mean ε", "lowest_plasmon_eV": 14.31, "interband_onset_eV": null, "reflectance_percent": {"450 nm": 55, "550 nm": 50, "633 nm": 52, "650 nm": 53}, "permittivity_at_633_nm": {"ε1": -2.0, "ε2": 15}, "dip_in_reflectance": {"wavelength_nm": 570, "reflectance_percent": 49}, "interband_ε2": {"0.5 eV": 92, "0.75 eV": 51, "1 eV": 36, "1.25 eV": 29, "1.5 eV": 24, "2 eV": 15, "3 eV": 12, "5 eV": 7.3}, "plasmonic_quality_−ε1/ε2_at_633_nm": 0.13, "colour_CIELAB": {"L*": 76, "a*": 2, "b*": -3, "C*": 3}, "sunlight_absorbed_by_an_opaque_piece_percent": 39, "daylight_through_a_10_nm_film_percent": 27, "width_of_hyperbolic_range_eV": 0.0, "absorption_of_a_small_sphere_in_water_um2_per_um3": {"400 to 700 nm": 17, "700 to 1350 nm": 5.2}, "mean_interband_ε2_from_800_to_2500_nm": 41}, "ground_state": {"method": "r²SCAN", "program": "dft", "energy_above_hull_meV_per_atom": 106, "magnetic_order": "none"}, "notes_on_the_results": {"notes": ["The free electrons' plasma energy is 4.43 eV (4.4 along a, 4.6 along b and 4.3 along c). The mean ε₁ first rises through zero at 2.13 eV, but with an ε₂ of 16 that is too damped to count as a plasmon. The lowest zero that is sharp, or has little loss, is the plasmon at 14.31 eV.", "Up to 8 eV, the mean ε₂ of the transitions between bands has a local peak of 9.1 at 5.9 eV. It is already over 1 at 0.3 eV, the lowest energy that is looked at, so no onset is given. A clear window, in which it stays under 1 just above the plasmon, is looked for only where the plasmon lies under 5 eV.", "At 633 nm, depending on the polarisation, it reflects 50% along a, 55% along b and 51% along c, a contrast of 5 points.", "The absorption of a small sphere of it in water has no strong, clear peak between 0.5 and 5 eV, but rises to 55 μm² per μm³ by 5 eV. The sphere's plasmon needs ε₁ near −3.5 and a small ε₂.", "From 3.30 eV to 4.45 eV, ε₁ is negative for one polarisation and positive for another, and that is the widest of several such stretches. But to count as hyperbolic it has to be larger in size than ε₂ in both, and no such range is 0.05 eV wide. Within that stretch it comes nearest at 4.08 eV, where ε is 2.6 + 8.3i along a, −3.5 + 7.9i along b and 0.01 + 8.7i along c.", "The remaining notes are on the crystal's structure and ground state.", "Another structure of this formula, one from OQMD in space group Cmcm too but with its atoms arranged differently, lies 87 meV per atom below the crystal."]}, "run_times": {"this_property": ["r²SCAN single point with independent-particle optics (8 atoms, 480 k-points, 240-point k-mesh for the optics, 130 bands, k·p interpolation between the k-points): 2.0 min on 4 vCPUs (Intel Xeon)."]}}